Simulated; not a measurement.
{"formula": "Co2Ni3", "space_group": "R-3m", "property": "plasma frequency and Fermi velocity", "method": {"name": "r²SCAN", "program": "The DFT code and BoltzTraP2 26.3.1", "known_error": "In our tests on 28 metals, its plasma frequencies missed the measured ones by 13% in the median and were mostly too high, most of all in the magnets Fe and FeSn, at 1.7 and 2.6 times the measured."}, "notes": ["BoltzTraP2 interpolated the bands from 515 irreducible k-points. The sums over the Fermi surface are at 300 K, without spin–orbit coupling. The plasma frequency is Drude's, unscreened. All electrons are taken to have one mean free path λ, which isn't calculated. Correlations that make electrons heavier are left out.", "These are the figures of the magnetic order that is given, and can change much with that order.", "The remaining notes are on the crystal's structure and ground state.", "r²SCAN puts the magnetic metals Cr, Fe and Co too low in energy beside many of their compounds, so one that has been made can seem unstable, most of all where that element is among its competing phases.", "r²SCAN can give a metal moments that are too large, or that the real one lacks, and can choose the wrong order."], "caution": "The crystal's structure or ground state is in some doubt; see the notes after the results.", "structure": {"cell": {"a": 2.454, "c": 30.449}, "sites": [["Co", "6c", 0, 0, 0.4002], ["Ni", "3a", 0, 0, 0], ["Ni", "6c", 0, 0, 0.2001]], "relaxed_in": "r²SCAN", "starting_structure": "a calculated one from the Alexandria database"}, "values": {"plasma_frequency_eV": 7.21, "rms_fermi_velocity_1e5_m_per_s": 4.66, "resistivity_times_mean_free_path_1e-16_ohm_m2": 5.49, "lowest_plasma_frequency_eV": 6.09, "highest_plasma_frequency_eV": 7.71, "resistivity_times_mean_free_path_along_best_axis_1e-16_ohm_m2": 4.44, "resistivity_times_mean_free_path_along_worst_axis_1e-16_ohm_m2": 10.4, "spin_polarisation_of_current_percent": 38}, "ground_state": {"method": "r²SCAN", "program": "dft", "energy_above_hull_meV_per_atom": 26, "magnetic_order": "ferromagnetic"}, "notes_on_the_results": {"notes": ["The plasma frequency is 7.71 eV in the ab plane and 6.09 along c, with a root mean square of 7.21.", "The resistivity times λ is 4.44 × 10⁻¹⁶ Ω m² in the ab plane and 10.4 along c, with a harmonic mean of 5.49.", "The mean plasma frequency is 5.98 eV for the majority spin and 4.03 eV for the minority spin, which add in squares. In these sums the two spins have 0.14 and 0.84 states per eV and atom, with root-mean-square velocities of 10.3 and 2.81 × 10⁵ m/s. With one relaxation time, the current's spin polarisation is 38%, in favour of the majority spin.", "The remaining notes are on the crystal's structure and ground state.", "Another structure of this formula, one from Alexandria in space group I4/mmm, lies 18 meV per atom below the crystal."]}, "run_times": {"this_property": ["r²SCAN single point with band energies (5 atoms, 1,600 k-points, bands at 165 k-points, spin-polarised): 22 s on 4 vCPUs (AMD EPYC).", "r²SCAN single point with band energies, 2 runs (5 atoms, 1,600 k-points, spin-polarised): 14 s (bands at 515 k-points) and 14 s (bands at 320 k-points) on 16 vCPUs (AMD EPYC).", "BoltzTraP2, band interpolation and Boltzmann transport, 2 runs (5 atoms, 15 bands): 36 s (165 irreducible k-points) and 36 s (515 irreducible k-points) on 4 vCPUs (AMD EPYC).", "Together these used 14 vCPU-minutes."]}}